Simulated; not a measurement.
{"formula": "NaPuVF6", "space_group": "P-31c", "property": "magnetic ordering temperature, exchange couplings and magnons", "method": {"name": "r²SCAN+U (U = 1 eV on V) fit to collinear orders' energies, with a classical Monte Carlo", "program": "The DFT code and UppASD 6.0.2", "known_error": "On oxides and fluorides with a U it was mostly too low, and came within a quarter of the measured ordering temperature for 7 of 9 in our first test but only 1 of 11 in a second, where it gave 0.1 to 2 times the measured one, and it was far too high for a ferromagnetic iodide."}, "notes": ["These values belong to the calculated collinear order, which may well not be the real one, and another order would have others.", "The couplings are from the energies of collinear orders, with the relaxed crystal held. 15 runs were made, in cells of up to 36 atoms. The k-meshes have 20 to 48 points.", "The Curie–Weiss temperature is much rougher than an ordering temperature, and can have the wrong sign where couplings compete.", "With a U the couplings and magnons may still be too strong. Classical spins order too low, which can hide that in the temperature.", "The remaining notes are on the crystal's structure and ground state.", "A partly filled 5f shell has several states in r²SCAN, and a calculation can end in one that is up to 0.1 eV per atom above the lowest, with another gap and another ranking of the magnetic orders.", "r²SCAN puts the filled 5f levels of plutonium too high and the empty ones too low, so the real gap may be much wider than r²SCAN's, as it was by 1.5 to 2 eV in our tests of three dioxides.", "r²SCAN+U can choose the wrong magnetic order, or give one to a crystal that really has none."], "caution": "Some of these results are doubtful; see the notes after them.", "structure": {"cell": {"a": 5.489, "c": 10.192}, "sites": [["Na", "2c", "1/3", "2/3", 0.25], ["Pu", "2b", 0, 0, 0], ["V", "2d", "2/3", "1/3", 0.25], ["F", "12i", 0.0244, 0.3514, 0.6342]], "relaxed_in": "r²SCAN+U (U = 1 eV on V)", "starting_structure": "a calculated one from the Alexandria database"}, "values": {"curie_temperature_K": null}, "ground_state": {"method": "r²SCAN+U", "program": "dft", "energy_above_hull_meV_per_atom": 70, "magnetic_order": "ferromagnetic", "kind_of_order_is_decided_in_this_method": false}, "notes_on_the_results": {"notes": ["The fit is too poor for any of the figures below to be given as a value. Such a misfit comes from couplings of more than two spins, from orbitals that are filled differently in different orders, or from longer couplings than could be fitted.", "They are fitted to E = −Σ J e·e over pairs of unit vectors, so a positive J favours parallel spins. There are 7 couplings, out to 7.5 Å, which take in those of longer bonds. Of the couplings, 6 are too small to tell from none, and taken as none. The fit misses the energies by 22 meV per spin, where those energies span 100 meV per spin. The spins are Pu 5.0 and V 3.0 μB, by the orders' net moments. Spin–orbit coupling is left out, and the functional describes the f moments of Pu badly, so what follows may be far from the truth.", "The chief couplings in meV, each with the first atom's number of such neighbours: Pu–Pu +9.2 (6 at 7.49 Å).", "All of one atom's couplings add up to: Pu +55.2, V 0.00 meV.", "In the model this order is stable against every small turn, so no spiral, canting or other order lies lower.", "In a classical Monte Carlo (UppASD) it orders at 156 K, against 213 K in mean field. The Curie–Weiss temperature is +157 K.", "Magnons, by UppASD's linear spin-wave theory without anisotropy: their band is 44 meV wide, and some spins twist almost freely, at least in one direction, so no stiffness is given for the long waves.", "With the same couplings, quantum spins that all had one S would have mean-field and Curie–Weiss temperatures (S + 1)/S times as large as these classical ones. But the model's moments differ in size, and if the real spins do too, no such factor holds.", "The remaining notes are on the crystal's structure and ground state.", "The ground state's moments on plutonium are the spins alone, without the orbital moments that spin–orbit coupling brings. The real moments on plutonium, and their order, may be quite different, or they may vanish.", "A distortion to a lower symmetry strains the crystal by up to 1.0% and shifts atoms by up to 0.03 Å, which is averaged out in the structure that is given."]}, "run_times": {"this_property": ["r²SCAN+U single point, 5 runs (18 atoms, 48 k-points, spin-polarised): 51 s to 6.3 min each on 4 vCPUs (Intel Xeon), summing to 11 min.", "r²SCAN+U single point, 10 runs (36 atoms, 20 k-points, spin-polarised): 75 s to 6.4 min each on 16 vCPUs, summing to 32 min.", "UppASD, classical Heisenberg Monte Carlo temperature scan with the model's ground state and spin waves (8 spins and 12 couplings per cell, supercells of some thousands of spins): 18 s on 16 vCPUs (AMD EPYC).", "Together these used 9.4 vCPU-hours."]}}